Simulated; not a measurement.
{"formula": "Cs2PaTe3O12", "space_group": "R-3m", "property": "optical response and colour of a metal", "method": {"name": "r²SCAN", "program": "dft", "known_error": "In our tests on 21 metals, its reflectance near 633 nm missed the measured one by 4 percentage points in the median, but by 19 to 28 in copper, TiN and AuAl₂, and in an earlier test by 38 in VN."}, "notes": ["The spectrum is that of independent particles, without local fields or spin–orbit coupling. The free electrons' damping isn't calculated, but taken as 0.1 eV. The transitions between bands are smeared by 0.1 eV, and their lifetimes, which would smooth peaks and dips, are left out.", "A reflectance is a flat surface's at normal incidence, and the colour is that of its mirror reflection in daylight. They and ε are means over polarisations. The film is free-standing and has that mean ε, and the sunlight is AM1.5G. The sphere is far smaller than the wavelength, and a value for a range is a mean over photon energy.", "Correlation, which makes the electrons of a narrow f band heavier, is left out, so the real plasma energies are probably lower. r²SCAN misplaces the f levels of Pa, so the transitions from or to them are unreliable.", "The lowest plasmon is taken as the first energy at which ε₁ rises through zero with an ε₂ under 2, or under 5 if that zero is sharp. The strongest peak of energy loss can lie far higher.", "The remaining notes are on the crystal's structure and ground state.", "Few compounds of Pa have been made, so a missing competing phase is likelier than usual."], "caution": "The crystal's structure or ground state is in some doubt; see the notes after the results.", "structure": {"cell": {"a": 7.38, "c": 19.116}, "sites": [["Cs", "6c", 0, 0, 0.3817], ["Pa", "3a", 0, 0, 0], ["Te", "9d", 0.5, 0, 0.5], ["O", "18h", 0.1295, 0.8705, 0.1833], ["O", "18h", 0.1366, 0.8634, 0.9328]], "relaxed_in": "r²SCAN", "starting_structure": "a calculated one from the Alexandria database"}, "values": {"unscreened_plasma_energy_of_free_electrons_eV": 2.01, "least_unscreened_plasma_energy_over_polarisations_eV": 0.37, "polarisation_of_plasmon_and_onset": "across c", "lowest_plasmon_eV": 1.23, "interband_onset_eV": 3.15, "width_of_clear_window_above_plasmon_eV": 1.92, "reflectance_percent": {"450 nm": 13, "550 nm": 10, "633 nm": 9, "650 nm": 8}, "permittivity_at_633_nm": {"ε1": 3.4, "ε2": 0.22}, "interband_ε2": {"0.5 eV": 0.0, "0.75 eV": 0.0, "1 eV": 0.0, "1.25 eV": 0.01, "1.5 eV": 0.03, "2 eV": 0.2, "3 eV": 1.4, "5 eV": 2.0}, "colour_CIELAB": {"L*": 38, "a*": 0, "b*": -9, "C*": 9}, "sunlight_absorbed_by_an_opaque_piece_percent": 80, "daylight_through_a_10_nm_film_percent": 94, "width_of_hyperbolic_range_eV": 0.88, "absorption_of_a_small_sphere_in_water_um2_per_um3": {"400 to 700 nm": 2.9, "700 to 1350 nm": 6.2}, "mean_interband_ε2_from_800_to_2500_nm": 0.01}, "ground_state": {"method": "r²SCAN", "program": "dft", "energy_above_hull_meV_per_atom": 13, "magnetic_order": "none"}, "notes_on_the_results": {"notes": ["The free electrons' plasma energy is 2.01 eV (2.4 across c and 0.4 along c). The plasmon is given for light polarised across c, where the crystal conducts best. With the transitions between bands, the lowest plasmon lies at 1.23 eV, where that polarisation's ε₁ rises through zero and ε₂, with the free electrons' part, is 0.33. By axis, the lowest plasmons are: 1.23 eV across c and none under 8 eV (a zero at 0.15 eV is too damped) along c.", "Up to 8 eV, the mean ε₂ of the transitions between bands has local peaks of 1.4 at 3.0 eV and 2.3 at 5.2 eV. For light polarised across c, the ε₂ of the transitions between bands first reaches 1 at 3.15 eV. It stays under 1 from the plasmon up to 3.15 eV, which is a clear window of 1.92 eV.", "At 633 nm, depending on the polarisation, it reflects 6% across c and 14% along c, a contrast of 9 points by the unrounded values.", "Between 0.5 and 5 eV, a small sphere of it in water absorbs with its most prominent peak at 0.90 eV, where its cross-section for each volume is 78 μm² per μm³ and ε is −3.5 + 0.81i for the polarisation that absorbs most. The sphere's plasmon needs ε₁ near −3.5 and a small ε₂.", "From 0.3 eV, the lowest energy that is looked at, to 1.18 eV the crystal is hyperbolic: ε₁ is negative for one polarisation and positive for another, and in both larger in size than ε₂. The loss matters least at 0.72 eV, where ε is −7.5 + 1.6i across c and 4.1 + 0.04i along c. Its upper end is set by the negative ε₁, and just beyond it ε is −0.30 + 0.36i across c.", "The remaining notes are on the crystal's structure and ground state.", "The ground state's Fermi level lies about 0.7 eV above a gap of about 1.8 eV, with 1 electron between them for every 18 atoms.", "By the formula's charges, its Te has a partly filled s shell, so in the real crystal those ions may split into two valences and open a gap. In our tests BaBiO₃, SrBiO₃ and BiO₂ were metals with one Bi site, but had gaps in lower forms with two."]}, "run_times": {"this_property": ["r²SCAN single point with independent-particle optics (18 atoms, 6×6×6 k-mesh, 178 bands, k·p interpolation between the k-points): 3.5 min on 4 vCPUs (Intel Xeon)."]}}